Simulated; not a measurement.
{"formula": "TiSe2", "space_group": "P-3m1", "property": "relaxed structure and ground state", "method": {"name": "BLYP", "program": "dft", "in_general": "The crystal is relaxed with density functional theory in a plane-wave PAW code, using BLYP, a GGA functional, with spin. DFT starts from a learned potential's guess (PET-MAD or PET-OMat) where that lies near the starting structure, and from the starting structure too where the guess goes far. A few collinear magnetic orders are tried wherever a moment survives, and the relaxation keeps the starting symmetry unless such an order lowers it. All this is at 0 K, for perfectly ordered crystals, without zero-point energy, spin–orbit coupling, a Hubbard U or long-range dispersion forces."}, "caution": "Some of these results are doubtful; see the notes after them.", "structure": {"cell": {"a": 3.647, "c": 11.201}, "sites": [["Ti", "1a", 0, 0, 0], ["Se", "2d", "1/3", "2/3", 0.1365]], "relaxed_in": "BLYP", "starting_structure": "a measured one from the Crystallography Open Database", "before_relaxation": {"space_group": "P-3m1", "cell": {"a": 3.548, "c": 5.998}, "sites": [["Ti", "1a", 0, 0, 0], ["Se", "2d", "1/3", "2/3", 0.25]]}}, "values": {"volume_Å3_per_atom": 43.0, "density_g_per_cm3": 2.65, "formation_energy_eV_per_atom": -1.148, "band_gap_eV": 0.0, "magnetic_order": "none"}, "measured": ["The calculation began from the structure of COD 1537860 (Angewandte Chemie (German Edition) 60, 68, 1948)."], "notes_on_the_results": {"notes": ["Relaxed TiSe₂: space group P-3m1, 3 atoms in the primitive cell, 43.00 Å³ per atom, 2.65 g/cm³", "Neighbours: Ti has 6 Se at 2.60 Å [TiSe₆ octahedron]. Se has 3 Ti at 2.60 Å. The shortest Ti–Ti distance is 3.65 Å.", "The strongest bonds, judged by their lengths, form layers.", "DFT ends in this structure from a learned potential's guess, which lay near the starting structure.", "Formation energy: −1.148 eV per atom, from hcp Ti (space group P6_3/mmc) and trigonal Se (space group P3_121).", "Magnetism: no moments. No lower state came from starting with parallel spins.", "Band gap (BLYP): none, as the valence and conduction bands overlap, by at least 0.17 eV. The density of states at the Fermi level, averaged over about 0.1 eV, is 0.21 per eV per atom."], "on_the_method": {"caveats": ["Its layers, chains or molecules are all but unbound in this functional, so its volume probably depends on where the relaxation stopped."]}}, "run_times": {"this_calculation": ["BLYP single point, 4 runs (3 atoms): from 2 s (400 k-points, light settings) to 7 s (400 k-points, spin-polarised, light settings) on 4 vCPUs (AMD EPYC), summing to 17 s.", "BLYP relaxation, unconverged (3 atoms, 648 k-points, 30 steps): 70 s on 4 vCPUs (AMD EPYC).", "BLYP relaxation (3 atoms, 400 k-points, 2 steps): 6 s on 4 vCPUs (AMD EPYC).", "BLYP relaxation (3 atoms, 1,944 k-points, 13 steps): 54 s on 16 vCPUs (AMD EPYC).", "BLYP single point with band energies, 3 runs (3 atoms, 450 k-points): from 4 s (bands at 47 k-points) to 17 s (bands at 576 k-points) on 4 vCPUs (AMD EPYC), summing to 29 s.", "Together these used 23 vCPU-minutes."]}}